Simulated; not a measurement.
{"what": "The passage of one P atom through monolayer 1H-WSe₂ with two Se vacancies, one in each face and as close as they can be.", "series": ["Non-metal atoms through monolayer 1H-WSe₂ with two Se vacancies, one in each face and as close as they can be (the atom changes)", "P atoms through openings in monolayer 1H-WSe₂ (the opening changes)", "P atoms through sheets with two chalcogen vacancies, one in each face and as close as they can be (the sheet changes)"], "method": "Plane-wave PAW DFT in VASP 6.6.1, with Gaussian smearing of 0.01 eV, and a correction of the energy for the cell's dipole. Structures, and every value that names no other method, are from r²SCAN+rVV10 on Γ alone, at its own lattice constant. Structures, paths and vibrations are on quicker settings (450 eV, coarser grids and softer datasets), and the values under energies are single points at 500 eV. At each minimum and top the next lower total moment was tried too. So was the next higher, if the free guest and the empty sheet have that much, if moments were opposed, or if the gap for turning a spin was under 1.2 eV. Where a low-lying state had two or more unpaired electrons on separate atoms, one start with those opposed was tried as well. The values of HSE06+D3(BJ), rev-vdW-DF2, RPBE+D3(0) are single points at those structures, from r²SCAN+rVV10's lowest spin state and any of another total within 0.4 eV, and not their own minima or saddles. D3 is added by the library dftd3, with no three-body term. Each value under energies includes the change that r²SCAN+rVV10 gave on a shifted 2×2 k-mesh. The periodic cell is neutral, with one guest, and the sheet free-standing, with no substrate or field. Spin is collinear, with no spin–orbit coupling. Energies are static, with no zero-point or thermal terms, except where they say so.", "search": "The learned potential PET-MAD-S 1.6 proposed the structures: it dropped the atom on up to ten spots of each face (or of one, where they're alike) and put it at 16 random places in the sheet, all within 2.5 Å of the defect's middle, and relaxed 9 ways through, of which 1 had its minima relaxed in DFT. The minima and tops given here were then relaxed in r²SCAN+rVV10, with every atom free and the cell fixed, by our own optimiser. A hop's images were roughly relaxed across it, each with a spring to its proposed place, and its saddle was then converged with no spring. A saddle's order was tested only in the guest's own vibrations. The atom was also dropped into the widest channel in r²SCAN+rVV10 itself, and straight over the potential's best landing if that lay within the sheet and no other drop had reached it. The path is the lowest over all those hops, which may be joined through copies by symmetry. Hops that looked far lower than the highest weren't climbed. No path was tried on which the atom stays behind in place of one of the sheet's, or carries one away, so a lower route may exist.", "lab_check": "This kind missed its only measured barrier: r²SCAN+rVV10 gives 4.2 eV for H through flat graphene, four times the 1.0 eV that one lab infers for it (Sun et al., arXiv:1912.09220), perhaps of another process. H's binding to graphene is within 3% of a value inferred from its lifetime on graphite, and Si's bond in graphene's vacancy within 4% of its imaged length. Six of seven observed sites or moments are right. The exception is H on h-BN, which is seen on B in a thin film, and here rests unbonded. Nothing is checked for the chalcogenides, or for a barrier at a defect.", "known_errors": "The search can miss a lower path or minimum. Two random cases that were searched again, harder and from another seed, gave the same within 1 meV, which is too few to say how often. The cell's size is still untested for atoms. The other functionals are at the main one's lattice constant, so part of their spread is strain. In graphene and h-BN, RPBE gains about 0.8 eV for each Å by which the sheet's bonds lengthen in all, which can be most of a low barrier, and rev-vdW-DF2 a third of that. ", "definitions": "A minimum counts if the guest has pulled none of the sheet's atoms from its place and lies within 3.3 Å of the defect's axis, or else only where no other was found. A landing is the lowest such one that an atom dropped from that side relaxed into, which can lie within the sheet, or any lower one on the paths at over 2.2 Å from the middle on that side, if the way from there has the same top, or one that it slides on into, over humps of under 0.1 eV. A barrier is the path's top over that landing, so it leaves out the energy to get away again afterwards. The binding energy is the free atom's and the empty sheet's, less that of the deepest minimum that counts, which needn't lie on the path. A height is over the sheet's middle plane, as that lies about the atom.", "empty_sheet": {"cell": "W27Se52", "lattice_constant_A": 3.304, "faces_are_alike": true, "widest_straight_channel_radius_to_the_nuclei_A": 1.79, "cell_moment_muB": 0, "gap_between_the_cells_levels_at_Γ_eV": {"r²SCAN+rVV10": 1.29, "HSE06+D3(BJ)": 1.69}, "about": "It was relaxed from the lowest form that an earlier search, in our DFT code, had found from starts near the plain cut. One whose atoms have hopped to other sites could be lower.", "largest_move_as_the_opening_relaxed_A": 0.29}, "free_atom_moment_muB": {"r²SCAN+rVV10": 3.0, "HSE06+D3(BJ)": 3.0, "rev-vdW-DF2": 3.0, "RPBE+D3(0)": 3.0}, "outcome": "In r²SCAN+rVV10 the top lies 3.4 eV under the free atom, so the barrier and any rate are only those of moving between two bound sites, and not of getting free. From above the atom first stopped at a height of 1.7 Å, but a way with no hump of over 0.1 eV leads on from there to a minimum that is 0.28 eV lower, in r²SCAN+rVV10 on the quicker settings. So that minimum is taken as the landing. In r²SCAN+rVV10 the opening holds the atom 4.2 eV more tightly than the perfect sheet's face does, so getting away costs more than passing.", "energies": {"barrier_from_above_eV": {"r²SCAN+rVV10": 1.25, "HSE06+D3(BJ)": 1.23, "rev-vdW-DF2": 1.35, "RPBE+D3(0)": 1.33}, "binding_energy_eV": {"r²SCAN+rVV10": 4.62, "HSE06+D3(BJ)": 5.2, "rev-vdW-DF2": 4.61, "RPBE+D3(0)": 4.32}, "top_over_the_free_atom_eV": {"r²SCAN+rVV10": -3.37, "HSE06+D3(BJ)": -3.96, "rev-vdW-DF2": -3.26, "RPBE+D3(0)": -2.98}, "deepest_minimum_over_an_adatom_on_the_perfect_sheet_eV": {"r²SCAN+rVV10": -4.24, "HSE06+D3(BJ)": -4.68, "rev-vdW-DF2": -4.03, "RPBE+D3(0)": -3.78}, "top_over_an_adatom_on_the_perfect_sheet_eV": {"r²SCAN+rVV10": -2.99, "HSE06+D3(BJ)": -3.45, "rev-vdW-DF2": -2.68, "RPBE+D3(0)": -2.45}}, "agreement": {"barrier_from_above": "The 4 functionals span 0.12 eV (10% of r²SCAN+rVV10's value), and agree on the sign.", "binding_energy": "The 4 functionals span 0.88 eV (19% of r²SCAN+rVV10's value), and agree on the sign.", "top_over_the_free_atom": "The 4 functionals span 0.98 eV (29% of r²SCAN+rVV10's value), and agree on the sign."}, "the_guest's_vibrations_per_cm": {"about": "Harmonic, and negative where imaginary. The sheet is held still, so the top's lowest, which is taken as the one along the path, can be real. Those under about 100, or 200 for H, are within the noise.", "at_the_landing_from_above": [370, 376, 377], "at_the_top": [-228, 451, 488]}, "what_zero_point_energy_would_add_to_the_barrier_eV": -0.01, "rates": {"about": "Passages a second of an atom at the upper landing, by harmonic transition-state theory with no tunnelling: the prefactor times exp(−barrier/kT). The prefactor has only the guest's own vibrations and zero-point energy, with the sheet held still and soft or imaginary modes taken as at least 50 cm⁻¹, so it's rough, by a factor of ten or more. It leaves out getting away on the far side, and the atom's leaving, pairing or etching the sheet by easier ways.", "at_25_C": {"log10_of_the_prefactor_per_s": 12.8, "log10_of_the_rate_per_s": {"r²SCAN+rVV10": -8.3, "HSE06+D3(BJ)": -7.9, "rev-vdW-DF2": -10.0, "RPBE+D3(0)": -9.6}, "spread_in_decades": 2.0}, "at_400_C": {"log10_of_the_prefactor_per_s": 12.9, "log10_of_the_rate_per_s": {"r²SCAN+rVV10": 3.5, "HSE06+D3(BJ)": 3.6, "rev-vdW-DF2": 2.7, "RPBE+D3(0)": 2.9}, "spread_in_decades": 0.9}}, "landing_from_above": {"height_A": 1.46, "nearest_neighbours_A": {"W": [2.34, 2.34, 2.34]}, "moment_in_the_guest's_paw_sphere_muB": 0.18, "guest_bader_charge_e": -0.63, "largest_move_of_a_sheet_atom_A": 0.27, "cell_moment_muB": {"r²SCAN+rVV10": 1.0, "HSE06+D3(BJ)": 1.0, "rev-vdW-DF2": 1.0, "RPBE+D3(0)": 1.0}, "gap_between_the_cells_levels_at_Γ_eV": {"r²SCAN+rVV10": 0.73, "HSE06+D3(BJ)": 1.13}}, "top_of_the_path": {"height_A": 0.0, "nearest_neighbours_A": {"W": [2.26, 2.26, 2.27]}, "moment_in_the_guest's_paw_sphere_muB": 0.04, "guest_bader_charge_e": -0.71, "largest_move_of_a_sheet_atom_A": 0.71, "sheet_bonds_opened": ["W–W from 2.80 to 3.90 Å", "W–W from 2.80 to 3.86 Å", "W–W from 2.80 to 4.00 Å"], "cell_moment_muB": {"r²SCAN+rVV10": 1.0, "HSE06+D3(BJ)": 1.0, "rev-vdW-DF2": 1.0, "RPBE+D3(0)": 1.0}, "largest_opposed_moments_in_the_atoms'_spheres_muB": {"HSE06+D3(BJ)": [0.53, -0.08]}, "gap_between_the_cells_levels_at_Γ_eV": {"r²SCAN+rVV10": 0.31, "HSE06+D3(BJ)": 0.75}, "energy_of_deforming_the_sheet_alone_eV": 4.1}, "path": {"about": "From above to below, in r²SCAN+rVV10 on the quicker settings and the coarser mesh. Energies count from the landing from above, and the images' include the smearing's entropy. Images are only roughly relaxed, on springs, and can lie a few per cent over a saddle. Of two humps in a hop that mirror each other only one was climbed.", "steps": [{"minimum_eV": 0.0, "height_A": 1.46, "nearest_neighbours_A": {"W": [2.34, 2.34, 2.34]}}, {"hop": "climbed", "top_eV": 1.14, "images_height_A": [1.46, 1.08, 0.66, -0.0, -0.67, -1.08, -1.46], "images_eV": [0.0, 0.37, 0.51, 1.14, 0.51, 0.37, 0.0], "images_cell_moment_muB": [1.0, 1.0, 1.0, 1.0, 1.0, 1.0, 1.0]}, {"minimum_eV": 0.0, "height_A": -1.46, "nearest_neighbours_A": {"W": [2.34, 2.34, 2.34]}}], "crosses_this_far_from_the_axis_A": 0.1}, "structures": {"about": "Cartesian positions in Å, from r²SCAN+rVV10, of the guest and then of 24 of the sheet's atoms about its way.", "cell": [[14.869, 8.585, 0.0], [-14.869, 8.585, 0.0], [0.0, 0.0, 17.0]], "empty": ["W 3.25 -1.88 0.00", "W 1.40 0.81 0.00", "Se 3.16 0.02 1.65", "Se 3.16 0.02 -1.65", "W 4.90 0.95 0.00", "W -1.40 0.81 0.00", "W -3.28 3.76 0.00", "Se -1.60 2.73 1.65", "Se -1.60 2.73 -1.65", "W 0.00 3.75 0.00", "Se 1.60 2.73 1.65", "Se 1.60 2.73 -1.65", "W 3.28 3.76 0.00", "W -1.62 -4.72 0.00", "W -3.25 -1.88 0.00", "Se -1.56 -2.75 1.65", "Se -1.56 -2.75 -1.65", "W 1.62 -4.72 0.00", "W 0.00 -1.62 0.00", "Se 1.56 -2.75 1.65", "Se 1.56 -2.75 -1.65", "W -4.90 0.95 0.00", "Se -3.16 0.02 1.65", "Se -3.16 0.02 -1.65"], "landing_from_above": ["P 0.00 0.00 1.49", "W 3.27 -1.89 0.03", "W 1.62 0.94 0.08", "Se 3.30 0.02 1.71", "Se 3.22 0.00 -1.64", "W 4.94 0.95 -0.01", "W -1.62 0.94 0.09", "W -3.29 3.80 0.00", "Se -1.67 2.85 1.71", "Se -1.61 2.79 -1.63", "W 0.00 3.77 0.03", "Se 1.67 2.85 1.71", "Se 1.61 2.79 -1.63", "W 3.29 3.80 0.00", "W -1.65 -4.75 -0.01", "W -3.27 -1.89 0.03", "Se -1.63 -2.87 1.70", "Se -1.61 -2.79 -1.63", "W 1.65 -4.75 -0.01", "W 0.00 -1.87 0.08", "Se 1.63 -2.87 1.71", "Se 1.61 -2.79 -1.64", "W -4.94 0.95 0.00", "Se -3.30 0.02 1.71", "Se -3.22 0.00 -1.63"], "top_of_the_path": ["P -0.09 -0.03 0.00", "W 3.27 -1.89 0.00", "W 1.89 1.09 0.00", "Se 3.32 -0.01 1.71", "Se 3.32 -0.01 -1.71", "W 4.99 0.91 0.00", "W -2.00 1.17 0.00", "W -3.28 3.90 0.00", "Se -1.67 2.92 1.73", "Se -1.67 2.92 -1.72", "W 0.00 3.77 0.00", "Se 1.66 2.87 1.71", "Se 1.65 2.87 -1.71", "W 3.28 3.86 0.00", "W -1.71 -4.78 0.00", "W -3.25 -1.88 0.00", "Se -1.67 -2.89 1.72", "Se -1.67 -2.89 -1.72", "W 1.73 -4.79 0.00", "W 0.02 -2.28 0.00", "Se 1.69 -2.90 1.72", "Se 1.69 -2.90 -1.72", "W -5.00 0.90 0.00", "Se -3.35 0.00 1.73", "Se -3.35 0.00 -1.72"]}, "run_times": ["r²SCAN+rVV10 relaxations of the perfect sheet's unit in VASP, at eight lattice constants (3 atoms): 619 s on 32 vCPUs (AMD EPYC).", "r²SCAN+rVV10 relaxation in VASP, with any trials of other spin states, 6 runs (79 to 80 atoms): 591 to 7,720 s each on 32 vCPUs (AMD EPYC, Intel Xeon).", "a search for resting places and paths, by the learned potential PET-MAD-S 1.6 (80 atoms): 731 s on 8 vCPUs (AMD EPYC).", "r²SCAN+rVV10 relaxation of one image across its path, in VASP, 9 runs (80 atoms): 1,577 to 9,973 s each on 16 vCPUs (AMD EPYC, Intel Xeon).", "r²SCAN+rVV10 search for a saddle in VASP, with the guest's vibrations and any trials of other spin states there (80 atoms): 6,822 s on 32 vCPUs (AMD EPYC).", "single points in VASP, with any trials of other spin states, by r²SCAN+rVV10, rev-vdW-DF2, RPBE+D3(0), 4 runs (1 to 80 atoms): 775 to 12,201 s each on 16 vCPUs (AMD EPYC).", "single points in VASP, with any trials of other spin states, by r²SCAN+rVV10, HSE06+D3(BJ), 3 runs (79 to 80 atoms): 3,016 to 10,099 s each on 32 vCPUs (AMD EPYC, Intel Xeon).", "single points in VASP, with any trials of other spin states, by r²SCAN+rVV10 (79 atoms): 9,487 s on 16 vCPUs (AMD EPYC).", "the guest's vibrations by finite differences, in r²SCAN+rVV10, in VASP (80 atoms): 5,264 s on 16 vCPUs (AMD EPYC).", "single points of the free guest in VASP, with no result as it ran out of memory: 418 s on 8 vCPUs (AMD EPYC).", "single points in VASP, with any trials of other spin states, by r²SCAN+rVV10, HSE06+D3(BJ) (1 atoms): 514 s on 8 vCPUs (AMD EPYC).", "single points in VASP, with any trials of other spin states, by r²SCAN+rVV10 (1 atoms): 112 s on 8 vCPUs (AMD EPYC)."]}